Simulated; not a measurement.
{"material": "Al0.67Sc0.33N with Y on 16.7% of the cation sites, stress-free", "wanted": "its permittivity, stiffness and piezoelectric constants", "series": ["Wurtzites with 8 Y on cation sites, in a cell of 48 formula units, stress-free: the host changes", "Al0.67Sc0.33N with 8 X on cation sites, in a cell of 48 formula units, stress-free: the element X changes", "Al0.67Sc0.33N with n Y on cation sites, in a cell of 48 formula units, stress-free: the number n changes"], "method": "Plane-wave PAW DFT in our DFT code, at 0 K, in a neutral periodic cell of 48 formula units, Al24Sc16Y8N48, with a smooth cutoff centred at 570 eV (510 in HSE06). Structures were searched with the learned potential PET-MAD, and relaxed on the forces of r²SCAN+rVV10. The cations are in one fixed quasi-random arrangement. The cell's a and c are relaxed, and it keeps its hexagonal shape. Values in r²SCAN, PBEsol, LDA and HSE06 are each relaxed again in that functional, on its own lattice. Gaps are between the last filled and the first empty level on four k-points that include Γ, after a search for lower electronic states. Optical permittivities and Born charges are by perturbation theory, on k-points that our DFT code refines. The ions' harmonic response, the stiffness and the Berry phases are by finite differences on the k-point (¼, ¼, ¼), and in HSE06 on those four points.", "definitions": "Permittivities are relative and at fixed strain, stiffnesses are at fixed field, and piezoelectric constants are the proper ones. All are those of one domain, with no part from moving walls, hopping defects or a change of phase. Axis 3 is c, from a cation to the anion that it bonds along c, and the tensors are averaged about it. d33f = e33/C33 and e31f = e31 − e33·C13/C33 are a clamped film's, kt² = e33²/(e33² + ε₀·ε33·C33), and the sound speed is the longitudinal one at open circuit. The effective polar frequency is that at which one vibration with all the Born charges' strength would give the ions' part of the permittivity. The shifts are means along axis 3, for a field or a strain along it, and linearity is tested only there. Coordinations are Hoppe's effective ones.", "known_errors": ["Mean errors of r²SCAN+rVV10 against measurements at room temperature, with marks that were set beforehand: undoped wurtzites' stiffness, 5% on 15 values (mark 10%); undoped wurtzites' piezoelectric constants, 17% on 6 values (mark 20%); undoped wurtzites' static permittivity, 8% on 5 values (mark 15%); AlScN's stiffness, 5% on 14 values (mark 10%) and 8% on 6 changes with doping (mark 50%); AlScN's piezoelectric constants e, 10% on 11 values (mark 20%) and 22% on 2 changes with doping (mark 50%); AlScN's piezoelectric constants d, 13% on 7 values (mark 30%); d33 in wurtzite alloys other than AlScN, 57% on 4 values (mark 30%), which misses; their gain in d33, 37% on 6 changes with doping (mark 50%); AlN alloys' coupling, 36% on 7 values (mark 30%) and 65% on 2 changes with doping (mark 50%), which misses; AlN alloys' sound speed, 6% on 5 values (mark 7%) and 20% on 3 changes with doping (mark 50%); AlN alloys' static permittivity, 19% on 8 values (mark 20%); wurtzites' optical permittivity, 12% on 11 values (mark 10%) and 37% on 5 changes with doping (mark 50%), which misses.", "For AlN and its alloys alone, the sizes were off by these amounts: static permittivity −35 to +15% (9 values); constants e −13 to +24% (14 values); constants d −22 to +28% (9 values); coupling −4 to +94% (7 values); stiffness −16 to +14% (19 values); optical permittivity −6 to −3% (3 values).", "Most alloys' measured values are films' or resonators', and laboratories differ by up to about half, so that error may not all be the method's. Strained films, GaN's piezoelectric constants and hosts other than AlN, GaN and ZnO weren't checked against measurements.", "Against denser k-meshes, in three alloys, the semilocal permittivities, stiffnesses and e33 moved by 0.2% at most, and the shears' e by under 2%.", "In 8 polar cells VASP, along our DFT code's patterns of shifts, differed on average by 12.6% in the ions' part of ε33, 1.2% in e33 and 0.3% in C33.", "In 12 nitride alloys, the standard deviation between two or three quasi-random arrangements was 0 to 8% in e33, 1 to 12% in d33f and 0 to 5% in ε33."], "phases": {"wurtzite": {"static_permittivity_33": {"r²SCAN+rVV10": 15.77, "r²SCAN": 15.66, "PBEsol": 17.21, "LDA": 17.14, "HSE06": 15.62}, "static_permittivity_11": {"r²SCAN+rVV10": 10.63, "r²SCAN": 10.68, "PBEsol": 11.22, "LDA": 11.05, "HSE06": 10.34}, "optical_permittivity_33": {"r²SCAN+rVV10": 5.6, "r²SCAN": 5.57, "PBEsol": 6.2, "LDA": 6.17, "HSE06": 5.27}, "optical_permittivity_11": {"r²SCAN+rVV10": 5.41, "r²SCAN": 5.38, "PBEsol": 5.92, "LDA": 5.91, "HSE06": 5.08}, "e33_C_per_m2": {"r²SCAN+rVV10": 2.94, "r²SCAN": 2.81, "PBEsol": 3.2, "LDA": 3.37, "HSE06": 2.96}, "e31_C_per_m2": {"r²SCAN+rVV10": -0.83, "r²SCAN": -0.79, "PBEsol": -0.85, "LDA": -0.91, "HSE06": -0.81}, "e15_C_per_m2": {"r²SCAN+rVV10": -0.24, "r²SCAN": -0.23, "PBEsol": -0.23, "LDA": -0.24, "HSE06": -0.22}, "d33_pm_per_V": {"r²SCAN+rVV10": 41.2, "r²SCAN": 37.2, "PBEsol": 59.5, "LDA": 63.7, "HSE06": 42.5}, "d31_pm_per_V": {"r²SCAN+rVV10": -15.3, "r²SCAN": -13.8, "PBEsol": -21.5, "LDA": -22.9, "HSE06": -15.6}, "d15_pm_per_V": {"r²SCAN+rVV10": -2.5, "r²SCAN": -2.5, "PBEsol": -2.5, "LDA": -2.4, "HSE06": -2.3}, "d33f_pm_per_V": {"r²SCAN+rVV10": 17.5, "r²SCAN": 16.52, "PBEsol": 21.82, "LDA": 22.32, "HSE06": 17.94}, "e31f_C_per_m2": {"r²SCAN+rVV10": -3.11, "r²SCAN": -2.89, "PBEsol": -3.66, "LDA": -3.95, "HSE06": -3.14}, "thickness_coupling_kt2_percent": {"r²SCAN+rVV10": 26.9, "r²SCAN": 25.1, "PBEsol": 31.4, "LDA": 33.1, "HSE06": 27.7}, "C33_GPa": {"r²SCAN+rVV10": 168, "r²SCAN": 170, "PBEsol": 147, "LDA": 151, "HSE06": 165}, "C11_GPa": {"r²SCAN+rVV10": 255, "r²SCAN": 254, "PBEsol": 246, "LDA": 258, "HSE06": 259}, "C12_GPa": {"r²SCAN+rVV10": 150, "r²SCAN": 145, "PBEsol": 149, "LDA": 161, "HSE06": 147}, "C13_GPa": {"r²SCAN+rVV10": 130, "r²SCAN": 127, "PBEsol": 128, "LDA": 136, "HSE06": 130}, "C44_GPa": {"r²SCAN+rVV10": 96, "r²SCAN": 94, "PBEsol": 93, "LDA": 99, "HSE06": 98}, "sound_speed_along_c_km_per_s": {"r²SCAN+rVV10": 7.79, "r²SCAN": 7.77, "PBEsol": 7.49, "LDA": 7.6, "HSE06": 7.77}, "gap_eV": {"r²SCAN+rVV10": 3.12, "r²SCAN": 3.17, "PBEsol": 2.65, "LDA": 2.54, "HSE06": 4.01}, "lattice_constants_A": {"r²SCAN+rVV10": [3.404, 5.006], "r²SCAN": [3.404, 5.038], "PBEsol": [3.413, 4.954], "LDA": [3.392, 4.885], "HSE06": [3.405, 5.009]}, "what_explains_them_in_r²SCAN+rVV10": {"c_over_a": 1.471, "mean_u": 0.4088, "least_and_most_buckling_of_a_column_A": [0.22, 0.64], "volume_per_cation_site_A3": 25.12, "density_g_per_cm3": 3.788, "by_element": {"Al": {"coordination": 3.9, "bond_A": 1.92, "bader_charge_e": 2.48, "born_charge_11_33_e": [2.69, 2.72], "shift_against_N_pm_per_MV_per_cm": 0.33, "shift_against_N_pm_per_percent_of_strain": 1.28}, "Sc": {"coordination": 4.0, "bond_A": 2.102, "bader_charge_e": 1.88, "born_charge_11_33_e": [3.02, 3.31], "shift_against_N_pm_per_MV_per_cm": 0.56, "shift_against_N_pm_per_percent_of_strain": 2.21}, "Y": {"coordination": 4.1, "bond_A": 2.234, "bader_charge_e": 1.96, "born_charge_11_33_e": [3.22, 3.41], "shift_against_N_pm_per_MV_per_cm": 0.58, "shift_against_N_pm_per_percent_of_strain": 2.17}, "N": {"coordination": 3.6, "bond_A": 1.994, "bader_charge_e": -2.2, "born_charge_11_33_e": [-2.89, -3.03]}}, "largest_shear_stress_that_the_held_shape_leaves_GPa": 0.7, "effective_polar_frequency_11_33_per_cm": [555, 417], "ions'_part_of_the_permittivity_33": {"linear": 10.17, "between fields of ±1 MV/cm": 10.15}, "with_the_ions_clamped": {"e33_C_per_m2": -0.46, "C33_GPa": 323}, "ions'_part_of_e33_C_per_m2": {"linear": 3.4, "between strains of ±0.5%": 3.41}}}}, "changes": {"from": "AlN with Sc on 33.3% of the cation sites, stress-free", "the wurtzite phase's static permittivity along c": {"r²SCAN+rVV10": 2.84, "r²SCAN": 2.77, "PBEsol": 3.3, "LDA": 3.38, "HSE06": 2.84, "methods_agree_on_the_sign": "yes"}, "the wurtzite phase's e33, in C/m²": {"r²SCAN+rVV10": 0.42, "r²SCAN": 0.4, "PBEsol": 0.51, "LDA": 0.52, "HSE06": 0.43, "methods_agree_on_the_sign": "yes"}, "the wurtzite phase's d33 with its plane clamped, in pm/V": {"r²SCAN+rVV10": 5.44, "r²SCAN": 5.2, "PBEsol": 7.3, "LDA": 7.03, "HSE06": 5.77, "methods_agree_on_the_sign": "yes"}, "the wurtzite phase's thickness coupling kt², in %": {"r²SCAN+rVV10": 5.9, "r²SCAN": 5.8, "PBEsol": 7.4, "LDA": 6.7, "HSE06": 6.3, "methods_agree_on_the_sign": "yes"}, "the wurtzite phase's C33, in GPa": {"r²SCAN+rVV10": -41, "r²SCAN": -43, "PBEsol": -38, "LDA": -36, "HSE06": -43, "methods_agree_on_the_sign": "yes"}}, "r²SCAN+rVV10_structure_of_the_wurtzite_phase": {"cell_A": [[10.212, 0.0, 0.0], [0.0, 11.792, 0.0], [0.0, 0.0, 10.012]], "fractional_positions": {"Al": "0.0010 0.0094 0.0063; 0.1652 0.2387 0.0151; 0.9900 0.1540 0.2501; 0.9940 0.0063 0.5038; 0.9971 0.1536 0.7569; 0.1600 0.9299 0.2558; 0.0053 0.5065 0.5107; 0.0012 0.6788 0.7671; 0.1583 0.9247 0.7553; 0.3459 0.1629 0.2585; 0.5069 0.4051 0.2675; 0.5152 0.2487 0.5015; 0.3412 0.4950 0.0210; 0.4961 0.7544 0.0091; 0.5024 0.9207 0.2537; 0.4928 0.7518 0.5012; 0.4913 0.9163 0.7586; 0.8402 0.2386 0.0048; 0.6675 0.1691 0.2477; 0.8317 0.2392 0.5017; 0.6731 0.1572 0.7601; 0.8331 0.9307 0.2518; 0.6654 0.4944 0.5037; 0.8425 0.9271 0.7639", "Sc": "0.1692 0.4089 0.2330; 0.0008 0.4914 0.9950; 0.1697 0.7628 0.9861; 0.1641 0.7597 0.5081; 0.3256 0.0000 0.0063; 0.4946 0.2493 0.9951; 0.3357 0.9926 0.4865; 0.3309 0.1577 0.7410; 0.4975 0.4080 0.7279; 0.3360 0.6793 0.2369; 0.3370 0.5077 0.4764; 0.3339 0.6709 0.7529; 0.6641 0.0017 0.9907; 0.8329 0.4005 0.2603; 0.8301 0.7665 0.9966; 0.6557 0.6682 0.2473", "Y": "0.1609 0.2418 0.4786; 0.1767 0.4141 0.7553; 0.0024 0.6717 0.2345; 0.6656 0.0122 0.5003; 0.8418 0.3989 0.7293; 0.6626 0.4917 0.9959; 0.8336 0.7557 0.4969; 0.6611 0.6759 0.7437", "N": "0.9988 0.0010 0.1946; 0.1668 0.2261 0.2138; 0.9738 0.1560 0.4367; 0.1552 0.4276 0.4520; 0.9994 0.9997 0.6963; 0.1487 0.2328 0.7007; 0.0029 0.1664 0.9513; 0.1824 0.4048 0.9917; 0.9939 0.4875 0.1973; 0.1755 0.7795 0.1942; 0.0096 0.6576 0.4562; 0.1481 0.9316 0.4448; 0.0067 0.5255 0.7092; 0.1571 0.7626 0.7270; 0.9982 0.6692 0.9645; 0.1505 0.9344 0.9430; 0.3356 0.0034 0.2213; 0.5007 0.2486 0.2049; 0.3639 0.1663 0.4506; 0.5128 0.4063 0.4608; 0.3282 0.9864 0.7032; 0.5187 0.2305 0.6943; 0.3201 0.1679 0.9512; 0.4751 0.4147 0.9375; 0.3541 0.4936 0.2168; 0.4998 0.7697 0.1950; 0.3355 0.6831 0.4487; 0.5021 0.9009 0.4397; 0.3419 0.5097 0.6817; 0.4858 0.7700 0.6889; 0.3437 0.6566 0.9724; 0.4882 0.9053 0.9468; 0.6620 0.0071 0.2117; 0.8344 0.2292 0.1921; 0.6719 0.1926 0.4330; 0.8411 0.4133 0.4788; 0.6637 0.9931 0.7321; 0.8333 0.2100 0.6883; 0.6772 0.1736 0.9471; 0.8430 0.3919 0.9543; 0.6597 0.4866 0.2196; 0.8189 0.7720 0.2137; 0.6444 0.6549 0.4663; 0.8474 0.9321 0.4391; 0.6639 0.4942 0.6992; 0.8515 0.7689 0.7285; 0.6546 0.6798 0.9707; 0.8470 0.9371 0.9516"}}, "run_times": ["one phase's search with PET-MAD, and its r²SCAN+rVV10 relaxations in our DFT code, 2 runs (96 atoms): 206 to 239 s each on 8 vCPUs (AMD EPYC).", "r²SCAN+rVV10 relaxations and responses to fields and strains, for 1 phase, in our DFT code (96 atoms): 1,082 s on 16 vCPUs (AMD EPYC).", "the phases relaxed again in r²SCAN, in our DFT code, with steps from PET-MAD (96 atoms): 49 s on 8 vCPUs (AMD EPYC).", "r²SCAN relaxations and responses to fields and strains, for 1 phase, in our DFT code (96 atoms): 640 s on 16 vCPUs (AMD EPYC).", "the phases relaxed again in PBEsol, in our DFT code, with steps from PET-MAD (96 atoms): 52 s on 8 vCPUs (AMD EPYC).", "PBEsol relaxations and responses to fields and strains, for 1 phase, in our DFT code (96 atoms): 490 s on 16 vCPUs (AMD EPYC).", "the phases relaxed again in LDA, in our DFT code, with steps from PET-MAD (96 atoms): 74 s on 8 vCPUs (AMD EPYC).", "LDA relaxations and responses to fields and strains, for 1 phase, in our DFT code (96 atoms): 559 s on 16 vCPUs (AMD EPYC).", "HSE06 relaxations and responses to fields and strains, for 1 phase, in our DFT code (96 atoms): 162 s on one H200."]}